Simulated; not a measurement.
{"compound": "Pr(phen)(S2CNEt2)3", "formula": "C27H38N5PrS6", "g_per_mol": 765.9, "ligands_with_charges_guessed_from_their_bond_lengths": {"phen": "c1cnc2c(c1)ccc1cccnc12, bound by 2 N", "S2CNEt2": "CCN(CC)C(=S)[S-], bound by 2 S"}, "crystal": "The start is a measured structure (at 173 K, Michelle D. Regulacio et al., 2008, doi:10.1021/ic701974q; COD 4304474). As it's used here, it's in P2_1/c and is made of molecules, with 4 C27H38N5PrS6 in a primitive cell.", "method": "Plane-wave PAW DFT in VASP 6.6.1, at 520 eV, without spin–orbit coupling. rev-vdW-DF2 relaxed the crystal, with its cell and in its starting symmetry unless a mode at Γ proved clearly unstable, and the free molecule. r²SCAN-D4, r²SCAN+rVV10 and, in all but the dearest crystals, PBE0-D4 are single points on those structures. The compound is taken to stay this crystal and to evaporate whole: melting, other crystal forms, the loss of a ligand and decomposition weren't calculated, so a value doesn't show that it can be sublimed. Each molecule is in a cube that keeps it over 9 Å from its images, with a dipole correction. The crystal's k-mesh is 2×1×1 for its energies, in a primitive cell of 10.7×16.7×18.4 Å, and repeats over at least 10.5 Å for its relaxation. PBE0's exact exchange is cut off at 7 Å in both phases. No larger or smaller molecule was tried in the vapour. Its vibrations weren't calculated, so it has no vapour pressure, and the crystal's stability is untested.", "known_errors": ["In a check against measurements, rev-vdW-DF2 met our marks for enthalpies and temperatures, but missed our mark for changes between like compounds. They're mostly halides, carbonyls, cyclopentadienyls and β-diketonates, with no amide or alkoxide. Some vibrations, single points and gases' shapes were redone after its first scores.", "On 69 measured crystals the enthalpy's mean error was 13% in rev-vdW-DF2, 13% in r²SCAN-D4, 19% in r²SCAN+rVV10 and 11% in PBE0-D4, with biases of +8%, +3%, +17% and +3%. Part of that is the measurements', as two of one compound differ by 13% on average, in the 39 that have several. In rev-vdW-DF2 the change between 92 like pairs was off by 14 kJ/mol (81% of its mean size), with the right sign in 40 of the 53 changes of 10 kJ/mol or more.", "On 29, the kelvins at which a measured pressure is reached were off by 8%, 12%, 8% and 12%, in that order of methods, and the pressures by a mean 1.0, 1.6, 1.0 and 1.7 powers of ten. For the 16 metal-organics, hypothetical packings included, log10 of the calculated pressure over the measured one averaged +1.2, +1.9, +0.1 and +2.4, and 9 M(acac)3's entropies of sublimation were 12 to 20% too high, which r²SCAN+rVV10's high enthalpies offset.", "Hypothetical packings were off by 24% in 25 enthalpies and 15% in 6 temperatures, in rev-vdW-DF2. The worst temperature, ZrBr4's, was off by -44%.", "A second DFT program, our DFT code, repeated 44 early crystals' static energies on the same structures. It differed by a mean 1.5% in r²SCAN+rVV10, but was always lower in rev-vdW-DF2: by 4 to 7% for compounds with carbon, and by up to 18% for halides.", "In small crystals, 680 eV (six tested) or finer grids (five) moved the static energies by 0.6% at most. Another 3 Å on the least vacuum and the mesh's least repeat (eleven) moved them by up to 0.3%, or 2% in SbI3. A larger cell for the vibrations moved six crystals' entropies by up to 1.6%, and their lowest optical modes by up to 7%, but in 39 whose first cell had forces of over 0.04 eV/Å it moved the entropy by up to 6%, and in 17 of those a low mode by 10 to 58%. ", "For a random 30 early molecules of over 35 atoms, a longer search of the gas's shapes, from another seed, gained at most 0.6 kJ/mol (0.3% of the static energy). "], "spin": {"net_unpaired_electrons": "0", "about": "No other spin of the crystal's own molecule was calculated. The 4f shell of Pr is held in the core, and isn't counted."}, "sublimation": [{"change": "Pr(phen)(S2CNEt2)3, crystal → Pr(phen)(S2CNEt2)3, gas", "static_energy_kJ_per_mol": {"rev-vdW-DF2": 266.6, "r²SCAN-D4": 242.9, "r²SCAN+rVV10": 271.0, "PBE0-D4": 243.2, "range": "28.1 kJ/mol, 11% of their mean size"}, "enthalpy_at_298_K_kJ_per_mol_guessed_as_2RT_less": {"rev-vdW-DF2": 261.7, "r²SCAN-D4": 237.9, "r²SCAN+rVV10": 266.0, "PBE0-D4": 238.2, "range": "28.1 kJ/mol, 11% of their mean size"}}], "parts_of_the_first_static_energy_kJ_per_mol": {"parting_the_rigid_molecules_in_rev-vdW-DF2": 287.8, "their_relaxing_in_the_gas_in_rev-vdW-DF2": -21.2, "the_D4_term_of_r²SCAN-D4": 137.2, "the_D4_term_of_PBE0-D4": 224.9}, "in_rev-vdW-DF2": {"mean_bonds_Å": {"measured": {"Pr–S": 2.909, "Pr–N": 2.637}, "relaxed_crystal": {"Pr–S": 2.932, "Pr–N": 2.634}, "gas": {"Pr–S": 2.912, "Pr–N": 2.665}}, "crystal": {"density_g_per_cm3": 1.555, "short_contacts_between_molecules_Å": {"S···H": 2.59, "C···H": 2.7, "H···H": 2.14}, "space_group": "P2_1/c", "hall_symbol": "-P 2ybc", "cell_Å_and_degrees": [16.731, 10.708, 18.438, 90.0, 97.848, 90.0], "fractional_sites": "Pr 0.7523 0.9676 0.8712; S 0.6063 0.8685 0.7867; S 0.7512 0.7059 0.8238; S 0.9049 0.0067 0.8083; S 0.7575 0.1563 0.7577; S 0.8051 0.1373 0.9867; S 0.6404 0.1722 0.9055; N 0.6047 0.6221 0.7670; N 0.9024 0.2080 0.7210; N 0.7284 0.3558 0.9766; N 0.6850 0.8609 0.9760; N 0.8505 0.8544 0.9749; C 0.7501 0.6732 0.1440; C 0.8318 0.6736 0.1448; C 0.6142 0.7433 0.0873; C 0.9522 0.7400 0.0894; C 0.5675 0.8087 0.0325; C 0.9839 0.8016 0.0342; C 0.6986 0.7369 0.0876; C 0.8677 0.7357 0.0888; C 0.6502 0.7216 0.7908; C 0.8591 0.1309 0.7583; C 0.7242 0.2341 0.9579; C 0.6056 0.8660 0.9778; C 0.9306 0.8568 0.9778; C 0.7321 0.7982 0.0301; C 0.8183 0.7962 0.0301; C 0.4738 0.6252 0.8151; C 0.6478 0.4598 0.6839; C 0.0039 0.1272 0.6467; C 0.8672 0.4312 0.7319; C 0.6110 0.4386 0.0276; C 0.8571 0.4635 0.9656; C 0.5167 0.6329 0.7473; C 0.6371 0.4949 0.7624; C 0.9890 0.1914 0.7175; C 0.8658 0.3180 0.6816; C 0.6589 0.4403 0.9628; C 0.8016 0.4111 0.0174; H 0.7224 0.6250 0.1866; H 0.8707 0.6266 0.1891; H 0.5877 0.6971 0.1314; H 0.9917 0.6954 0.1342; H 0.5022 0.8172 0.0316; H 0.0490 0.8086 0.0336; H 0.5705 0.9180 0.9334; H 0.9542 0.9065 0.9333; H 0.4878 0.5363 0.8443; H 0.4080 0.6300 0.7995; H 0.4928 0.7031 0.8525; H 0.5905 0.4667 0.6468; H 0.6694 0.3628 0.6829; H 0.6922 0.5213 0.6631; H 0.9777 0.0326 0.6432; H 0.0692 0.1196 0.6446; H 0.9768 0.1800 0.5982; H 0.8309 0.4141 0.7764; H 0.8425 0.5139 0.7010; H 0.9297 0.4525 0.7557; H 0.5836 0.3461 0.0327; H 0.5629 0.5092 0.0203; H 0.6502 0.4587 0.0793; H 0.8751 0.3889 0.9299; H 0.9119 0.5035 0.9970; H 0.8265 0.5374 0.9305; H 0.5024 0.7213 0.7180; H 0.4976 0.5560 0.7092; H 0.5943 0.4301 0.7835; H 0.6948 0.4892 0.7986; H 0.0150 0.1369 0.7655; H 0.0170 0.2849 0.7213; H 0.8038 0.2946 0.6576; H 0.9004 0.3369 0.6361; H 0.6211 0.4101 0.9123; H 0.6822 0.5344 0.9533; H 0.8325 0.3391 0.0533; H 0.7821 0.4850 0.0525"}, "gas": {"Pr(phen)(S2CNEt2)3": {"search": "The learned potential OrbMol-v2 relaxed 56 shaken starts, with any groups turned, and no other isomer tried. DFT relaxed the shape that it has in the crystal's start, and the potential's lowest. The second ended lower, by 2.0 kJ/mol.", "ligand_atoms_at_bonding_distance": "Pr has 2 N and 6 S", "dipole_D": 6.36, "structure_Å": "Pr 0.296 0.183 -0.063; S 0.882 0.177 -2.900; S 1.476 -2.228 -1.222; S 2.576 0.083 1.779; S 1.673 2.672 0.606; S -1.845 1.102 1.632; S -1.425 2.316 -1.066; N 0.855 -2.333 -3.815; N 3.639 2.452 2.402; N -2.167 3.700 1.095; N -1.733 -1.294 -0.963; N -0.506 -1.866 1.437; C -3.481 -4.450 -0.031; C -2.881 -4.729 1.161; C -3.731 -2.958 -2.007; C -1.250 -4.117 2.936; C -3.343 -1.815 -2.675; C -0.294 -3.240 3.405; C -3.118 -3.286 -0.779; C -1.871 -3.866 1.695; C 1.063 -1.531 -2.741; C 2.709 1.802 1.664; C -1.855 2.485 0.592; C -2.339 -1.006 -2.113; C 0.049 -2.126 2.620; C -2.108 -2.412 -0.289; C -1.469 -2.709 0.971; C 1.702 -1.490 -5.995; C -0.304 -4.475 -3.327; C 5.835 1.317 2.651; C 2.946 4.660 3.307; C -3.460 5.209 -0.396; C -1.258 4.174 3.355; C 0.482 -1.801 -5.130; C 1.000 -3.790 -3.733; C 4.537 1.752 3.327; C 3.821 3.904 2.308; C -2.121 4.916 0.276; C -2.500 3.895 2.510; H -4.255 -5.108 -0.434; H -3.164 -5.615 1.736; H -4.508 -3.613 -2.409; H -1.539 -5.000 3.511; H -3.799 -1.525 -3.622; H 0.203 -3.394 4.363; H -2.009 -0.091 -2.610; H 0.809 -1.415 2.959; H 2.314 -0.712 -5.516; H 1.385 -1.124 -6.983; H 2.326 -2.384 -6.145; H -0.596 -4.150 -2.317; H -0.175 -5.568 -3.318; H -1.119 -4.230 -4.026; H 6.497 0.823 3.379; H 6.376 2.178 2.228; H 5.618 0.607 1.840; H 1.884 4.467 3.095; H 3.127 5.743 3.228; H 3.160 4.352 4.342; H -3.727 4.391 -1.080; H -3.398 6.142 -0.978; H -4.265 5.322 0.347; H -0.564 3.324 3.291; H -1.539 4.325 4.409; H -0.734 5.078 3.006; H -0.160 -2.555 -5.616; H -0.114 -0.891 -4.974; H 1.791 -4.018 -3.005; H 1.335 -4.141 -4.722; H 4.003 0.879 3.726; H 4.742 2.440 4.164; H 3.581 4.213 1.281; H 4.888 4.111 2.488; H -1.332 4.788 -0.479; H -1.826 5.744 0.941; H -3.011 2.991 2.870; H -3.212 4.735 2.565"}}}, "run_times": ["r²SCAN single point on a molecule, to choose its spin, in VASP (77 atoms): 105 s on 32 vCPUs (Intel Xeon).", "rev-vdW-DF2 relaxation of a crystal and its cell in VASP (308 atoms): 3,269 s on 32 vCPUs (Intel Xeon).", "single points on a crystal, up to r²SCAN+rVV10, in VASP (308 atoms): 2,109 s on 32 vCPUs (AMD EPYC).", "single points on a crystal, up to PBE0, in VASP (308 atoms): 7,019 s on 32 vCPUs (AMD EPYC).", "rev-vdW-DF2 single point on a molecule in its crystal's shape, in VASP (77 atoms): 245 s on 32 vCPUs (AMD EPYC).", "a search of a molecule's shapes, with the learned potential OrbMol-v2 (77 atoms): 507 s on 8 vCPUs (AMD EPYC).", "rev-vdW-DF2 relaxation of a molecule in VASP, 2 runs (77 atoms): 2,868 to 3,813 s each on 32 vCPUs (AMD EPYC, Intel Xeon).", "single points on a molecule, up to r²SCAN+rVV10, in VASP (77 atoms): 1,167 s on 32 vCPUs (AMD EPYC).", "single points on a molecule, up to PBE0, in VASP (77 atoms): 3,321 s on 32 vCPUs (AMD EPYC)."]}